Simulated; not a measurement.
{"formula": "SrAuO2", "space_group": "Pmma", "property": "band gap", "method": {"name": "HSE06, without phonons or spin–orbit coupling, but for the values that name the coupling", "program": "dft", "known_error": "In our tests HSE06 closed several narrow gaps, of up to 0.3 eV, and an optical one of 0.75 eV. A zero can also be false where the real crystal has a lower symmetry."}, "notes": ["The calculation keeps the crystal's symmetry, so it could miss a gap that needs orbitals or charges to order, or atoms to pair."], "caution": "The crystal's structure or ground state is in some doubt; see the notes after the results.", "values": {"band_gap_eV": 0.0, "band_gap_with_spin_orbit_eV": 0.0}, "structure": {"cell": {"a": 7.323, "b": 4.629, "c": 3.66}, "sites": [["Sr", "2e", 0.25, 0, 0.492], ["Au", "2b", 0, 0.5, 0], ["O", "2a", 0, 0, 0], ["O", "2f", 0.25, 0.5, 0.7503]], "relaxed_in": "r²SCAN", "starting_structure": "a calculated one from the Alexandria database"}, "ground_state": {"method": "r²SCAN", "program": "dft", "energy_above_hull_meV_per_atom": 130, "band_gap_eV": 0.0, "band_gap_with_spin_orbit_eV": 0.0, "magnetic_order": "none"}, "notes_on_the_results": {"notes": ["When HSE06 is made self-consistent with spin–orbit coupling, there is still no gap.", "The remaining notes are on the crystal's structure and ground state.", "Another structure of this formula, one from the Materials Project in space group C2/m, lies 81 meV per atom below the crystal."]}, "run_times": {"this_property": ["HSE06 single point with band energies (8 atoms, 120 k-points, bands at 6 k-points): 14 s on 16 vCPUs (AMD EPYC).", "r²SCAN+SOC single point with band energies (8 atoms, 240 k-points, with a search for the band edges over many further k-points): 19 s on 16 vCPUs (Intel Xeon).", "HSE06+SOC single point with band energies (8 atoms, 120 k-points, bands at 1 k-point): 78 s on 16 vCPUs (AMD EPYC).", "Together these used 30 vCPU-minutes."]}}